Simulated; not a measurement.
{"material": "amorphous SiO₂/largely crystalline HfO₂ with an oxide layer of 50% Dy and 50% Li", "family": "dipole layers between amorphous silica and largely crystalline hafnia", "design": {"dopant": "Li", "codopant": "Dy", "share": 50}, "added_cations_1e14_per_cm2": {"Dy": 3.63, "Li": 3.63}, "method": "Learned potentials made this structure. NEP89 quenched the two films, and PET-MAD relaxed them, and then, with every mass set to 25 u, melted the middle of the stack at 5000 K, held it at 3200 K for 4.5 ps, cooled it to 1400 K in 9 ps and then to 100 K, and relaxed it. r²SCAN in our DFT code at 500 eV (PAW, Γ point, dipole correction) then relaxed it for up to 12 steps, towards 0.12 eV/Å. Atoms tagged 0 stayed where the potentials put them, and those tagged 2 moved as one body. The undoped stacks' and crystalline oxides' values were calculated beforehand in our DFT code, with the same PAW files. A threshold shift is the vacuum step of a blank, which is the same stack with a layer of HfO₂, less this stack's. The learned potential is poor for open 4f shells, so it melted Y in place of Dy, and only the DFT relaxation tells the two apart. There Dy is trivalent, with its 4f electrons held in the core, so their levels are left out of the gap.", "check_against_measurements": "This method missed its check: for six elements, differences between mean shifts were 0.32 V off, where 0.25 was allowed and predicting no change gives 0.44. That supports a large change's direction, and not its size. The other quantities are unchecked. Measured with Dy alone, in other stacks: about −0.25 V from a 1 nm cap, of which an unknown share reached the interface (Van Elshocht et al., Journal of Vacuum Science and Technology B 27, 209, 2009). No measured shift was compared for Li.", "limits": "There is no silicon channel, gate metal or fixed charge, and the layer was put at the interface by hand. The potentials have no explicit long-range electrostatics. PET-MAD's energies favour large dipoles more than r²SCAN's do, so it probably exaggerates differences between layers. The slab's free faces can set its gap. The melt's height is fixed by an assumed volume for each oxide, which the added thickness mostly repeats.", "note": "This is one small glass. Its step scatters from glass to glass by 0.6 to 1.2 V, depending on the layer, so only the mean of many is a prediction. A state's shares are as our DFT code divides it among the atoms, and another division would give other shares.", "caution": "Some of these results are doubtful; see the notes after them.", "zero_of_the_shifts": "The blank only adds HfO₂ to HfO₂, which should shift nothing, yet its vacuum step lies 0.26 ± 0.05 V from that of the stack with no layer, for an unknown cause. So the zero of these shifts is unsure by about that much, and those from the blank were mostly more negative than the measured ones.", "threshold_shift_of_all_cells_V": {"mean": -0.614, "standard_error": 0.071, "cells": 128, "mean_from_the_stack_with_no_layer": -0.349}, "r2SCAN": {"vacuum_step_hafnia_less_silica_eV": -1.621, "slab_gap_eV": 4.125, "highest_filled_state_shares": {"Si": 0.02, "O": 0.95, "Hf": 0.02, "Dy": 0.01, "Li": 0.01}, "lowest_empty_state_shares": {"Si": 0.0, "O": 0.41, "Hf": 0.58, "Dy": 0.0, "Li": 0.0}, "threshold_shift_V": -0.354, "largest_force_left_eV_per_angstrom": 0.104, "dopants": {"Dy": {"effective_coordination_number": 5.61, "oxygen_bond_angstrom": 2.249, "share_of_its_oxygens_on_Si": 0.62, "share_of_its_oxygens_on_Hf": 0.57}, "Li": {"effective_coordination_number": 2.65, "oxygen_bond_angstrom": 1.931, "share_of_its_oxygens_on_Si": 0.9, "share_of_its_oxygens_on_Hf": 0.2}}, "Si_O_Si_bridges": 39, "oxygens_on_one_Si": 18, "O_O_bonds": 0}, "structure_from_the_learned_potentials": {"cell_angstrom": [10.5, 10.5, 28.0], "elements": "Si Si O O O Si O Si Si O O Si O O Si O O O O O O Si O O Si Si Si Si O O O Si O O O O Si O Si O O O O O Si O O O Si O O Si O Si O O Si O O O Si O Si O O O O O Si O Si O O O O Hf O Hf O Hf O O Hf O Hf Hf O O Hf O O O Hf O Hf O Hf O O O Hf O Hf O Hf Hf O Hf O O O O O O O O O O O O Hf O O O O Hf Hf O O Hf O O O Hf Hf Hf O Hf O O Hf O O O O O O Dy Li O Dy O O Dy O Dy O Li Li Li", "tags": "0110110001000111101101101011110110011101111111001001001110100000110001002121111122221222211212122111112211122121112121212212121212222122211122111111111111111111", "positions_angstrom": [[5.265, 9.789, 6.081], [7.588, 5.774, 9.162], [4.092, 7.442, 12.532], [4.364, 3.748, 6.486], [8.592, 5.109, 10.304], [1.247, 4.739, 12.601], [2.082, 4.79, 7.136], [4.171, 7.804, 8.094], [0.012, 1.104, 6.808], [3.858, 9.728, 11.535], [4.382, 6.175, 7.814], [0.307, 8.926, 5.816], [2.952, 1.602, 7.291], [7.476, 6.586, 13.622], [7.939, 8.386, 10.546], [5.104, 3.144, 13.128], [4.918, 7.441, 15.196], [5.263, 8.869, 7.458], [9.778, 2.655, 10.573], [7.452, 9.845, 10.221], [6.665, 4.502, 8.607], [3.436, 8.179, 11.18], [1.814, 2.94, 9.022], [0.81, 10.486, 5.92], [7.564, 8.182, 13.48], [8.231, 9.89, 6.053], [0.768, 7.172, 14.678], [4.602, 8.367, 13.809], [2.817, 4.359, 12.425], [1.501, 0.219, 12.232], [0.596, 0.721, 8.306], [6.318, 3.191, 14.201], [9.564, 3.612, 15.696], [3.448, 6.298, 5.445], [4.139, 8.991, 5.155], [3.6, 9.508, 14.319], [2.825, 0.454, 11.357], [6.87, 2.645, 10.574], [2.056, 1.378, 8.624], [1.875, 7.9, 11.092], [9.367, 8.126, 9.665], [8.186, 0.62, 13.119], [7.024, 7.05, 10.091], [0.401, 3.556, 13.322], [9.951, 4.16, 10.182], [3.434, 1.896, 11.725], [1.498, 8.148, 5.025], [10.365, 4.466, 8.613], [0.227, 2.9, 14.79], [6.758, 9.815, 5.395], [2.825, 8.132, 7.236], [5.889, 3.369, 9.578], [8.307, 6.558, 7.906], [2.994, 7.885, 5.628], [4.104, 7.892, 9.698], [2.685, 0.463, 9.735], [4.03, 3.365, 11.932], [8.932, 0.849, 6.445], [8.234, 8.938, 14.796], [9.318, 9.075, 5.127], [3.603, 5.219, 6.706], [0.397, 2.699, 6.698], [4.455, 2.186, 7.092], [5.073, 0.924, 6.256], [4.691, 3.977, 10.56], [0.536, 5.011, 11.138], [5.297, 2.321, 8.492], [10.45, 8.149, 7.235], [1.056, 3.74, 7.806], [2.017, 7.183, 15.729], [9.045, 8.014, 8.064], [8.076, 9.159, 7.486], [2.169, 5.641, 22.915], [7.168, 9.521, 17.164], [9.165, 5.641, 22.912], [9.015, 8.271, 16.819], [5.476, 6.891, 18.43], [3.89, 5.62, 18.901], [9.874, 6.849, 15.527], [7.351, 0.245, 18.839], [9.158, 2.832, 22.971], [2.164, 0.39, 22.921], [0.416, 1.682, 22.549], [0.42, 0.429, 20.965], [9.391, 3.362, 17.766], [9.171, 9.52, 21.452], [9.17, 0.392, 22.923], [0.415, 3.155, 21.163], [3.917, 6.931, 22.547], [9.577, 10.199, 16.645], [4.14, 9.315, 17.372], [5.666, 8.081, 22.974], [7.339, 5.808, 18.748], [5.662, 0.39, 22.908], [2.3, 8.445, 17.227], [7.424, 0.424, 20.965], [2.168, 4.268, 21.444], [8.951, 7.035, 18.674], [2.311, 4.344, 19.35], [8.253, 1.766, 17.884], [8.349, 0.558, 14.978], [5.656, 4.463, 19.264], [9.162, 4.266, 21.445], [7.403, 5.677, 20.965], [0.351, 6.266, 18.902], [4.068, 0.304, 18.83], [8.444, 8.337, 12.098], [5.66, 4.271, 21.448], [2.169, 2.833, 22.972], [0.357, 8.197, 17.857], [2.167, 8.083, 22.973], [1.626, 10.225, 16.673], [2.154, 9.889, 19.197], [5.752, 1.494, 18.716], [7.421, 8.401, 21.162], [9.133, 4.567, 19.371], [5.662, 5.639, 22.926], [9.17, 9.864, 19.302], [3.905, 0.422, 20.96], [0.503, 4.833, 17.563], [5.667, 9.512, 21.444], [5.659, 2.831, 22.972], [2.377, 6.966, 18.711], [3.918, 8.397, 21.154], [3.477, 1.924, 17.742], [3.912, 1.682, 22.541], [2.124, 3.353, 17.478], [3.914, 3.145, 21.146], [1.664, 2.933, 15.545], [7.416, 6.93, 22.549], [0.42, 8.401, 21.152], [0.421, 5.678, 20.96], [7.409, 3.151, 21.153], [0.333, 0.069, 18.303], [0.42, 6.935, 22.543], [2.168, 9.519, 21.446], [3.921, 5.674, 20.963], [5.739, 8.151, 16.898], [0.522, 2.096, 18.132], [3.777, 4.612, 17.144], [7.412, 1.684, 22.543], [9.172, 8.081, 22.975], [6.1, 8.884, 13.377], [7.591, 4.387, 17.355], [5.836, 4.286, 15.335], [10.255, 1.354, 14.676], [5.683, 9.596, 19.396], [8.054, 5.286, 15.222], [4.346, 5.512, 15.347], [7.641, 3.816, 13.542], [8.252, 1.187, 11.081], [6.685, 1.875, 15.177], [0.638, 8.631, 14.011], [1.683, 10.475, 14.435], [7.378, 6.902, 16.726], [5.64, 3.128, 17.317], [1.04, 6.031, 13.55], [0.744, 8.93, 12.124], [0.658, 6.903, 10.265], [7.559, 5.174, 12.214]]}, "structure_after_r2SCAN": {"cell_angstrom": [10.5, 10.5, 28.0], "elements": "Si Si O O O Si O Si Si O O Si O O Si O O O O O O Si O O Si Si Si Si O O O Si O O O O Si O Si O O O O O Si O O O Si O O Si O Si O O Si O O O Si O Si O O O O O Si O Si O O O O Hf O Hf O Hf O O Hf O Hf Hf O O Hf O O O Hf O Hf O Hf O O O Hf O Hf O Hf Hf O Hf O O O O O O O O O O O O Hf O O O O Hf Hf O O Hf O O O Hf Hf Hf O Hf O O Hf O O O O O O Dy Li O Dy O O Dy O Dy O Li Li Li", "tags": "0110110001000111101101101011110110011101111111001001001110100000110001002121111122221222211212122111112211122121112121212212121212222122211122111111111111111111", "positions_angstrom": [[5.265, 9.789, 6.081], [7.591, 5.774, 9.158], [4.182, 7.411, 12.518], [4.364, 3.748, 6.486], [8.595, 5.09, 10.295], [1.315, 4.647, 12.475], [2.082, 4.79, 7.136], [4.171, 7.804, 8.094], [0.012, 1.104, 6.808], [3.913, 9.708, 11.529], [4.382, 6.175, 7.814], [0.307, 8.926, 5.816], [2.952, 1.602, 7.291], [7.595, 6.55, 13.516], [7.966, 8.4, 10.524], [5.163, 3.148, 13.093], [5.044, 7.354, 15.198], [5.263, 8.869, 7.458], [9.757, 2.617, 10.54], [7.466, 9.858, 10.22], [6.665, 4.502, 8.607], [3.494, 8.154, 11.184], [1.813, 2.937, 9.026], [0.81, 10.486, 5.92], [7.682, 8.151, 13.438], [8.231, 9.89, 6.053], [0.916, 7.069, 14.533], [4.704, 8.288, 13.818], [2.896, 4.346, 12.35], [1.559, 0.2, 12.176], [0.596, 0.721, 8.306], [6.442, 3.177, 14.091], [9.768, 3.574, 15.495], [3.448, 6.298, 5.445], [4.139, 8.991, 5.155], [3.671, 9.388, 14.357], [2.889, 0.434, 11.313], [6.876, 2.618, 10.565], [2.056, 1.378, 8.624], [1.935, 7.864, 11.094], [9.388, 8.13, 9.653], [8.122, 0.591, 13.2], [7.051, 7.053, 10.099], [0.547, 3.389, 13.146], [9.938, 4.121, 10.154], [3.521, 1.863, 11.694], [1.498, 8.148, 5.025], [10.365, 4.466, 8.613], [0.36, 2.753, 14.612], [6.758, 9.815, 5.395], [2.825, 8.132, 7.236], [5.917, 3.356, 9.561], [8.307, 6.558, 7.906], [2.994, 7.885, 5.628], [4.146, 7.884, 9.697], [2.725, 0.447, 9.702], [4.099, 3.34, 11.886], [8.932, 0.849, 6.445], [8.433, 8.847, 14.72], [9.318, 9.075, 5.127], [3.603, 5.219, 6.706], [0.397, 2.699, 6.698], [4.455, 2.186, 7.092], [5.073, 0.924, 6.256], [4.729, 3.984, 10.527], [0.578, 4.95, 11.048], [5.297, 2.321, 8.492], [10.45, 8.149, 7.235], [1.056, 3.74, 7.806], [2.21, 6.977, 15.513], [9.045, 8.014, 8.064], [8.076, 9.159, 7.486], [2.442, 5.466, 22.697], [7.365, 9.555, 16.893], [9.437, 5.466, 22.694], [9.281, 8.16, 16.714], [5.721, 6.748, 18.309], [4.16, 5.435, 18.681], [10.058, 6.749, 15.428], [7.596, 0.172, 18.614], [9.43, 2.656, 22.753], [2.436, 0.215, 22.703], [0.688, 1.507, 22.331], [0.692, 0.254, 20.748], [9.614, 3.219, 17.527], [9.444, 9.345, 21.234], [9.442, 0.217, 22.705], [0.688, 2.98, 20.945], [4.189, 6.755, 22.33], [9.859, 10.062, 16.533], [4.367, 9.218, 17.202], [5.939, 7.905, 22.757], [7.594, 5.678, 18.568], [5.935, 0.215, 22.69], [2.579, 8.284, 16.952], [7.697, 0.248, 20.747], [2.44, 4.093, 21.226], [9.263, 6.847, 18.526], [2.556, 4.175, 19.139], [8.38, 1.643, 17.447], [8.41, 0.459, 15.046], [5.927, 4.306, 19.059], [9.435, 4.091, 21.228], [7.675, 5.502, 20.747], [0.666, 6.094, 18.683], [4.317, 0.171, 18.636], [8.528, 8.368, 12.054], [5.932, 4.095, 21.23], [2.442, 2.658, 22.754], [0.659, 8.054, 17.685], [2.439, 7.908, 22.755], [1.882, 10.094, 16.561], [2.443, 9.725, 19.049], [5.988, 1.387, 18.606], [7.694, 8.226, 20.945], [9.381, 4.347, 19.166], [5.934, 5.463, 22.708], [9.39, 9.71, 19.083], [4.177, 0.246, 20.742], [0.753, 4.655, 17.349], [5.94, 9.337, 21.226], [5.932, 2.656, 22.754], [2.678, 6.801, 18.437], [4.19, 8.222, 20.937], [3.711, 1.757, 17.55], [4.184, 1.506, 22.323], [2.355, 3.171, 17.27], [4.186, 2.97, 20.929], [1.812, 2.683, 15.356], [7.688, 6.755, 22.331], [0.692, 8.226, 20.935], [0.694, 5.503, 20.742], [7.682, 2.976, 20.935], [0.631, -0.099, 18.18], [0.692, 6.759, 22.325], [2.441, 9.344, 21.228], [4.194, 5.499, 20.746], [5.988, 8.084, 16.835], [0.711, 1.936, 17.958], [3.998, 4.419, 16.936], [7.685, 1.509, 22.326], [9.444, 7.905, 22.757], [6.197, 8.834, 13.419], [7.838, 4.292, 17.16], [6.06, 4.333, 15.202], [10.305, 1.238, 14.574], [5.991, 9.427, 19.14], [8.236, 5.227, 15.066], [4.515, 5.428, 15.215], [7.77, 3.741, 13.387], [8.24, 1.174, 11.16], [6.721, 1.89, 15.126], [0.795, 8.555, 13.937], [1.773, 10.44, 14.369], [7.617, 6.843, 16.645], [5.913, 2.973, 17.096], [1.028, 5.926, 13.401], [0.769, 8.925, 12.061], [0.724, 6.871, 10.229], [7.62, 5.166, 12.117]]}, "notes_on_the_results": {"known_limit": "Where our DFT code holds a lanthanide's 4f shell in the core, it uses pslibrary's PAW files with an added f projector. That projector was set by agreement with VASP, so a repeat in VASP isn't wholly independent. "}, "run_times": ["melt and quench of 2 cells with the learned potential PET-MAD, 64 runs (160 atoms): 2,082 to 7,195 s each on 4 vCPUs (AMD EPYC, Intel Xeon).", "r²SCAN relaxation in our DFT code, 128 runs (160 atoms): 103 to 866 s each on 16 vCPUs (AMD EPYC, Intel Xeon).", "HSE06 single point in our DFT code, 4 runs (160 atoms): 633 to 886 s each on 16 vCPUs (AMD EPYC, Intel Xeon)."]}